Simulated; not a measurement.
{"formula": "CuZnTi(PO4)3", "space_group": "R3c", "property": "refractive index and optical absorption", "method": {"name": "r²SCAN by independent particles, moved to HSE06's gap, without excitons, local fields, phonons or spin–orbit coupling", "program": "dft", "known_error": "We have no test on magnets, and in our tests on 54 other crystals with direct gaps over 1.2 eV, it missed the refractive index measured below the gap by 3% on average."}, "notes": ["The onsets share the error of HSE06's gap. In our tests on nine magnetic oxides of copper, HSE06's gap was always wider than the measured one, by 1.4 eV on average.", "Coordinates of k are in the reciprocal axes of the conventional cell.", "The remaining notes are on the crystal's structure and ground state.", "r²SCAN can choose the wrong magnetic order, or give one to a crystal that really has none."], "caution": "Some of these results are doubtful; see the notes after them.", "values": {"refractive_index_at_long_wavelengths": 2.03, "electronic_permittivity": 4.13, "refractive_index_at_589_nm": 2.34, "refractive_index_at_589_nm_by_polarisation": {"across c": 2.33, "along c": 2.37}, "birefringence_at_long_wavelengths": 0.017, "birefringence_at_589_nm": 0.045, "abbe_number": null, "onset_of_direct_absorption_at_1_per_μm_eV": 2.46, "onset_above_band_gap_eV": 0.12, "onset_of_direct_absorption_at_10_per_μm_eV": 2.51, "direct_absorption_at_589_nm_per_μm": 0, "efficiency_of_an_ideal_solar_cell_0.5_μm_thick_by_direct_absorption_percent": 12.6}, "structure": {"cell": {"a": 8.504, "c": 20.391}, "sites": [["Cu", "6a", 0, 0, 0.0017], ["Zn", "6a", 0, 0, 0.142], ["Ti", "6a", 0, 0, 0.2876], ["P", "18b", 0.0408, 0.3722, 0.0624], ["O", "18b", 0.0179, 0.1811, 0.0683], ["O", "18b", 0.1336, 0.4684, 0.1248], ["O", "18b", 0.1477, 0.4754, 0.001], ["O", "18b", 0.1692, 0.4827, 0.3866]], "relaxed_in": "r²SCAN", "starting_structure": "a calculated one from the Materials Project"}, "ground_state": {"method": "r²SCAN", "program": "dft", "energy_above_hull_meV_per_atom": 62, "magnetic_order": "antiferromagnetic"}, "notes_on_the_results": {"notes": ["Every transition is moved up by 1.24 eV, which makes the least direct gap 2.46 eV, as in HSE06. The band gap in HSE06 is 2.34 eV, and without phonons nothing is absorbed between the two.", "The transition across r²SCAN's least direct gap, at a point near k = (0, 0.11, 0.74), is forbidden or nearly so: its Kane energy 2|p|²/m is under 0.01 eV. No transition at that point up to 3.0 eV higher has a mean Kane energy of 1 eV. But absorption is strong just above that gap, so the transition across the least direct gap doesn't describe the edge.", "Up to 9 eV, the mean ε₂, smoothed by 0.1 eV, has peaks of 5.7 at 2.7 eV and 2.9 at 5.3 eV.", "The mean index rises by 0.9955 from 656 to 486 nm, for an Abbe number of 1.4, which doesn't count, since the crystal absorbs at or near those wavelengths.", "Sunlight (AM1.5G) offers 8.3 mA/cm² above the band gap of 2.34 eV, of which a film 500 nm thick on a mirror, with no reflection at its front, absorbs 6.7 by direct transitions. With only the radiative loss of a perfect absorber with that gap, a film's efficiency would be 12.6%. That is as uncertain as the absorption near the edge.", "The shift exceeds the gap that it corrects, so the strength of the absorption near the edge is uncertain. Where that absorption is strong, the index is uncertain too, even at long wavelengths. In a magnet one shift for all transitions is crude, and those within an ion's own shell, which colour many such crystals, are missing.", "The remaining notes are on the crystal's structure and ground state.", "Without a U, the gap in r²SCAN of a compound with moments on an open d shell can be several times too narrow."]}, "run_times": {"this_property": ["HSE06 single point with band energies (36 atoms, 16 k-points, bands at 3 k-points, spin-polarised): 2.1 min on 16 vCPUs (AMD EPYC).", "r²SCAN single point with independent-particle optics (36 atoms, 98 k-points, 237 bands, k·p interpolation between the k-points, spin-polarised): 2.0 min on 16 vCPUs (AMD EPYC).", "r²SCAN single point with independent-particle optics (36 atoms, 98 k-points, 1 k-point for the optics, 55 empty bands, spin-polarised): 87 s on 16 vCPUs (AMD EPYC).", "Together these used 89 vCPU-minutes."]}}